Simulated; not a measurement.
{"formula": "Ba3CaSb2O9", "space_group": "P-3m1", "property": "relaxed structure and formation energy", "method": {"name": "r²SCAN", "program": "dft", "known_error": "On oxides and halides in our tests, it missed measured formation enthalpies by 0.07 eV per atom and volumes by 1% on average. Its competing phases and elements may have used one too. Put on one zero, their energies agreed within 0.13 meV per atom in nine of ten, but about one magnetic run in fifty ended in another state."}, "notes": ["A learned potential took the relaxation's first steps, and DFT finished it. No distortion of lower symmetry was looked for, except any that an order of spins or orbitals brings, so the crystal may be unstable against one.", "The values with spin–orbit coupling rest on a further run, with no atom moved. All the others leave it out.", "The hull is built from a list of measured and predicted phases of these elements, in the same method. Most of those were relaxed by a learned potential and then loosely by DFT, which in a few left the potential's cell as it was.", "A label such as Ba1 counts that element's sites, in the structure's order.", "The formation energy is relative to bcc Ba, fcc Ca, rhombohedral Sb and O₂ molecules.", "The gap in r²SCAN is typically 20 to 30% too narrow, by our tests."], "structure": {"cell": {"a": 5.894, "c": 7.279}, "sites": [["Ba", "1a", 0, 0, 0], ["Ba", "2d", "1/3", "2/3", 0.3402], ["Ca", "1b", 0, 0, 0.5], ["Sb", "2d", "1/3", "2/3", 0.8348], ["O", "3e", 0.5, 0, 0], ["O", "6i", 0.1756, 0.8244, 0.6875]], "relaxed_in": "r²SCAN", "before_relaxation": {"source": "a calculated one from the Alexandria database", "space_group": "P-3m1", "cell": {"a": 5.972, "c": 7.364}, "sites": [["Ba", "1a", 0, 0, 0], ["Ba", "2d", "1/3", "2/3", 0.3385], ["Ca", "1b", 0, 0, 0.5], ["Sb", "2d", "1/3", "2/3", 0.8333], ["O", "3e", 0.5, 0, 0], ["O", "6i", 0.1753, 0.8247, 0.6865]]}}, "values": {"formation_energy_eV_per_atom": -2.581, "energy_above_hull_meV_per_atom": 7, "cohesive_energy_eV_per_atom": 5.17, "band_gap_eV": 1.86, "gap_is_direct": false, "least_direct_gap_eV": 1.99, "density_g_per_cm3": 6.37, "volume_Å3_per_atom": 14.6, "magnetic_order": "none", "formation_energy_with_spin_orbit_eV_per_atom": -2.575, "band_gap_with_spin_orbit_eV": 1.85, "least_direct_gap_with_spin_orbit_eV": 1.96, "dimensions_of_bonding": 3, "is_polar": false, "nearest_neighbours_Å": {"Sb–O": 1.93, "Ca–O": 2.25, "Ba–O": 2.9}, "neighbours": {"Ba1": "12 O (6 at 2.90 and 6 at 2.95 Å) [BaO₁₂ cuboctahedron]", "Ba2": "12 O (6 at 2.96 and 6 at 3.00 Å) [BaO₁₂ cuboctahedron]", "Ca": "6 O at 2.25 Å [CaO₆ octahedron]", "Sb": "6 O (3 at 1.93 and 3 at 2.08 Å) [SbO₆ octahedron]", "O1": "2 Sb at 2.08 Å (180° apart) and 4 Ba (2 at 2.95 and 2 at 3.00 Å)", "O2": "1 Sb at 1.93 Å, 1 Ca at 2.25 Å and 4 Ba (1 at 2.90, 2 at 2.96 and 1 at 3.00 Å)"}, "shortest_distances_of_other_pairs_Å": {"Ba–Ca": 3.6, "Ba–Sb": 3.6}, "lowest_mixture_of_other_formulas": [{"formula": "Ba4Sb2O9", "space_group": "P6_3/m", "share_of_atoms": 0.75, "formation_energy_eV_per_atom": -2.485, "structure_is_by_analogy": true}, {"formula": "Ca2Sb2O7", "space_group": "Imma", "share_of_atoms": 0.183, "formation_energy_eV_per_atom": -2.36, "structure_is_from": "the Materials Project"}, {"formula": "CaO", "space_group": "Fm-3m", "share_of_atoms": 0.067, "formation_energy_eV_per_atom": -3.219, "structure_is_from": "the Materials Project"}], "energy_above_that_mixture_meV_per_atom": -70}, "measured": ["Measured on Ba3CaSb2O9 (C2/c): volume 15.42 Å³/atom (298 K, diffraction)."], "notes_on_the_results": {"notes": ["Through its 12 O, Ba1 shares faces with 6 Ba, 2 Ca and 6 Sb, and corners with 12 Ba. Through its 12 O, Ba2 shares faces with 6 Ba, 3 Ca and 5 Sb, and corners with 12 Ba. Through its 6 O, Ca shares faces with 8 Ba, and corners with 6 Sb. Through its 6 O, Sb shares faces with 8 Ba, and corners with 3 Ca and 3 Sb (Sb–O–Sb 180°).", "The crystal lies 7 meV per atom above another structure of this formula, a measured one (COD 2104082) in space group C2/c. That structure has a formation energy of −2.588 eV per atom and 15.5 Å³ per atom, and is listed with 30 atoms in its primitive cell. On its own mesh of k-points, that structure's gap is 4.2 eV in r²SCAN.", "No moments survive from a start with parallel spins.", "The band gap is indirect, from A to Γ. The least direct gap lies at Γ."]}, "run_times": {"relaxation_and_ground_state": ["The learned potential PET-MAD, first guess at the structure, which DFT may not use (15 atoms): 19 s on 4 vCPUs (AMD EPYC).", "r²SCAN single point, 3 runs (15 atoms): from 8 s (36 k-points) to 15 s (240 k-points) on 4 vCPUs (AMD EPYC), summing to 37 s.", "r²SCAN relaxation (15 atoms, 4×4×4 k-mesh, 5 steps): 16 s on 4 vCPUs (AMD EPYC).", "r²SCAN single point with band energies, 2 runs (15 atoms, 4×4×4 k-mesh): 12 s (bands at 7 k-points) and 14 s (bands at 39 k-points) on 4 vCPUs (AMD EPYC).", "r²SCAN+SOC single point with band energies (15 atoms, 36 k-points, bands at 8 k-points): 8 s on 16 vCPUs (AMD EPYC).", "Together these used 8.7 vCPU-minutes."]}}